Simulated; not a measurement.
{"formula": "Ag2BeGeS4", "space_group": "I-4", "property": "band gap under pressure", "method": {"name": "r²SCAN, from cells of slightly less and more volume with the shape and atoms relaxed, at 0 K", "program": "dft", "known_error": "In our tests of r²SCAN on nine mostly stiff crystals without moments, the gap's dE/d ln V was on average 1.0 eV from the measured one and its dE/dP 7 meV per GPa, though a soft crystal's error per GPa can be many times that."}, "notes": ["The remaining notes are on the crystal's structure and ground state.", "r²SCAN puts Cu's and Ag's filled d levels too high, so such a compound's gap is typically 0.6 to 1.1 eV too narrow, and can close."], "values": {"gap_slope_with_pressure_meV_per_GPa": 44.9, "gap_slope_with_log_volume_eV": -3.18, "least_direct_gap_slope_with_log_volume_eV": -3.18, "hydrostatic_bulk_modulus_GPa": 70.8}, "structure": {"cell": {"a": 5.668, "c": 9.839}, "sites": [["Ag", "2a", 0, 0, 0], ["Ag", "2c", 0, 0.5, 0.25], ["Be", "2b", 0, 0, 0.5], ["Ge", "2d", 0, 0.5, 0.75], ["S", "8g", 0.1941, 0.2425, 0.6193]], "relaxed_in": "r²SCAN", "starting_structure": "a calculated one, made by putting other elements into a structure from the Materials Project or the Crystallography Open Database and relaxing it with the learned potential PET-OMat"}, "ground_state": {"method": "r²SCAN", "program": "dft", "energy_above_hull_meV_per_atom": 0, "band_gap_eV": 1.96, "magnetic_order": "none"}, "notes_on_the_results": {"notes": ["With 2% less and more volume (steps of 0.02 in ln V), and the shape and atoms relaxed, the pressure changes by +1.48 and −1.35 GPa, which is a bulk modulus of 70.8 GPa. Each 1% of volume changes a by 0.26% and c by 0.48%.", "The r²SCAN gap changes by +64 meV when squeezed and by −63 meV when stretched, so dE/d ln V is −3.18 eV and dE/dP is 44.9 meV per GPa.", "The gap stays direct, so the least direct gap has nearly the same slope."]}, "run_times": {"this_property": ["r²SCAN relaxation in a fixed cell, 7 runs (8 atoms, 245 k-points): from 4 s to 17 s (both of those: 1 step) on 16 vCPUs, summing to 77 s.", "r²SCAN single point with band energies, 3 runs (8 atoms, 4×4×4 k-mesh, bands at 44 k-points): 7 to 11 s each on 4 vCPUs (AMD EPYC), summing to 25 s.", "Together these used 22 vCPU-minutes."]}}